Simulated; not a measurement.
{"formula": "Cr", "space_group": "Im-3m", "property": "the elastic constants, and the bulk, shear and Young's moduli", "method": {"name": "small strains, starting from the crystal as relaxed in SCAN", "program": "VASP 6.6.1", "run_in": "SCAN", "as_run": ["VASP strained the relaxed crystal, in SCAN."], "in_general": "The cell is strained slightly along each independent direction, its atoms are relaxed, and the elastic constants are read from the stresses, in the ground state's own method and magnetic order. The moduli are Hill's means for a dense polycrystal at 0 K. They say how a perfect crystal gives at first, and nothing of when it yields or breaks. Our DFT code, VASP or ABINIT gives the forces and stresses, and our own scripts fit the constants to them. Outside our DFT code they also relax the atoms, and they correct VASP's stress for its cutoff."}, "notes": ["VASP strained the relaxed crystal, in SCAN."], "caution": "Some of these results are doubtful; see the notes after them.", "values": {"bulk_modulus_in_GPa": null, "shear_modulus_in_GPa": null, "Young's_modulus_in_GPa": null}, "structure": {"cell": {"a": 2.925}, "sites": [["Cr", "2a", 0, 0, 0]], "relaxed_in": "SCAN", "starting_structure": "a measured one from the Crystallography Open Database"}, "notes_on_the_results": {"notes": ["Stiffness: no reliable result. A strained cell lies 1.9 meV per atom lower than it would if its stress were linear in the strain, so the stresses give no reliable elastic constants. That can happen where a strain lets an open shell's orbitals or spins settle into another state, or where the crystal is near an instability.", "A linear fit to the stresses all the same gives, in GPa, C₁₁ = 348, C₁₂ = 14.0, C₄₄ = 116 (atoms relaxed under strains of about 2%). Hill's mean of those gives a bulk modulus of 125 GPa and a shear modulus of 134 GPa. These numbers may be far off, and don't count as results."]}, "run_times": {"this_calculation": ["The learned potential PET-OMat, finite-difference Hessian to precondition DFT's relaxation, 3 runs (2 atoms): 1 s each on 4 vCPUs (AMD EPYC), summing to 3 s.", "VASP, SCAN relaxation in a fixed cell for the elastic constants, 2 runs (2 atoms, 28×28×28 k-mesh, spin-polarised, 1 step): 9.7 min each on 32 vCPUs (AMD EPYC).", "VASP, SCAN relaxation in a fixed cell for the elastic constants (2 atoms, 28×28×28 k-mesh, spin-polarised, 1 step): 3.0 min on 16 vCPUs (AMD EPYC).", "Together these used 11 vCPU-hours."]}}